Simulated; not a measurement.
{"formula": "Rh2Pd3Pt2", "space_group": "P-1", "property": "relaxed structure and formation energy", "method": {"name": "r²SCAN", "program": "dft", "known_error": "On alloys and other crystals with few anions or none in our tests, it missed measured formation enthalpies by 0.05 eV per atom and volumes by 1.5% on average. Its competing phases and elements may have used any of our builds. Put on one zero, their energies agreed within 0.13 meV per atom in nine of ten, but about one magnetic run in fifty ended in another state."}, "notes": ["A learned potential took the relaxation's first steps, and DFT finished it. No distortion of lower symmetry was looked for, except any that an order of spins or orbitals brings, so the crystal may be unstable against one.", "The values with spin–orbit coupling rest on a further run, with no atom moved and the spins started along c. All the others leave it out.", "The hull is built from a list of measured and predicted phases of these elements, in the same method. Most of those were relaxed by a learned potential and then loosely by DFT, which in a few left the potential's cell as it was.", "In our tests the cohesive energies of 22 transition metals missed by 0.4 eV per atom on average, and a compound carries its elements' errors in proportion.", "The states at the Fermi level are averaged over about 0.1 eV.", "A label such as Pd1 counts that element's sites, in the structure's order.", "The formation energy is relative to fcc Rh, fcc Pd (ferromagnetic in r²SCAN, unlike the real metal; the moments lower that metal by about 10 meV per Pd atom) and fcc Pt.", "Our list of phases has no other structure of this formula, so none was compared.", "The magnetic orders were compared without spin–orbit coupling, which is strong on Rh, and can change which is lowest.", "r²SCAN can give a metal moments that are too large, or that the real one lacks, and can choose the wrong order."], "values": {"formation_energy_eV_per_atom": 0.013, "energy_above_hull_meV_per_atom": 40, "cohesive_energy_eV_per_atom": 4.92, "band_gap_eV": 0.0, "states_at_fermi_level_per_eV_per_atom": 1.13, "unenhanced_sommerfeld_coefficient_mJ_per_K2_per_mol_of_atoms": 2.67, "density_g_per_cm3": 14.66, "volume_Å3_per_atom": 14.81, "magnetic_order": "ferromagnetic", "kind_of_order_is_decided_in_this_method": true, "net_moment_μB_per_formula_unit": 4.51, "formation_energy_with_spin_orbit_eV_per_atom": 0.01, "band_gap_with_spin_orbit_eV": 0.0, "states_at_fermi_level_with_spin_orbit_per_eV_per_atom": 1.22, "dimensions_of_bonding": 3, "is_polar": false, "nearest_neighbours_Å": {"Rh–Pt": 2.72, "Rh–Pd": 2.73, "Pd–Pt": 2.74}, "neighbours": {"Rh": "4 Pt (1 at 2.72, 2 at 2.75 and 1 at 2.76 Å), 2 Rh at 2.73 and 2.74 Å and 6 Pd at 2.73 to 2.79 Å [cuboctahedron]", "Pd1": "4 Rh (2 at 2.73 and 2 at 2.78 Å), 4 Pt (2 at 2.75 and 2 at 2.78 Å) and 4 Pd (2 at 2.75 and 2 at 2.76 Å) [cuboctahedron]", "Pd2": "4 Pt (1 at 2.74, 1 at 2.76 and 2 at 2.77 Å), 4 Rh at 2.74 to 2.79 Å and 4 Pd (1 at 2.75 and 3 at 2.76 Å) [cuboctahedron]", "Pt": "4 Rh (1 at 2.72, 2 at 2.75 and 1 at 2.76 Å), 6 Pd at 2.74 to 2.78 Å and 2 Pt at 2.75 and 2.79 Å [cuboctahedron]"}, "lowest_mixture_of_other_formulas": [{"formula": "Rh3Pt", "space_group": "I4/mmm", "share_of_atoms": 0.381, "formation_energy_eV_per_atom": -0.023, "structure_is_from": "the Materials Project"}, {"formula": "Pd3Pt", "space_group": "Cmmm", "share_of_atoms": 0.333, "formation_energy_eV_per_atom": -0.026, "structure_is_by_analogy": true}, {"formula": "Pd5Pt3", "space_group": "R-3m", "share_of_atoms": 0.286, "formation_energy_eV_per_atom": -0.035, "structure_is_from": "Alexandria"}], "energy_above_that_mixture_meV_per_atom": 40}, "structure": {"cell": {"a": 4.77, "b": 4.771, "c": 4.784, "alpha": 99.76, "beta": 99.43, "gamma": 99.68}, "sites": [["Rh", "2i", 0.1399, 0.2837, 0.5656], ["Pd", "1a", 0, 0, 0], ["Pd", "2i", 0.2862, 0.5708, 0.1444], ["Pt", "2i", 0.4244, 0.8554, 0.7109]], "relaxed_in": "r²SCAN", "before_relaxation": {"source": "a calculated one from the Alexandria database", "space_group": "P-1", "cell": {"a": 4.794, "b": 4.805, "c": 4.81, "alpha": 99.51, "beta": 99.52, "gamma": 99.58}, "sites": [["Rh", "2i", 0.1372, 0.2842, 0.5645], ["Pd", "1a", 0, 0, 0], ["Pd", "2i", 0.288, 0.5732, 0.1432], ["Pt", "2i", 0.4234, 0.8545, 0.7093]]}}, "run_times": {"relaxation_and_ground_state": ["The learned potential PET-MAD, first guess at the structure, which DFT may not use (7 atoms): 12 s on 4 vCPUs (Intel Xeon).", "r²SCAN single point (7 atoms, 5×5×5 k-mesh, spin-polarised): 30 s on 4 vCPUs (Intel Xeon).", "r²SCAN single point, 40 runs: from 5 s (7 atoms, 480 k-points, light settings) to 66 s (28 atoms, 128 k-points, spin-polarised, light settings) on 16 vCPUs, summing to 15 min.", "r²SCAN relaxation, 5 runs: from 9 s (7 atoms, 420 k-points, 5 steps) to 85 s (14 atoms, 210 k-points, spin-polarised, 6 steps) on 16 vCPUs, summing to 4.4 min.", "r²SCAN single point with band energies, 2 runs (7 atoms, 1,008 k-points, bands at 612 k-points, spin-polarised): 31 to 42 s each on 16 vCPUs (AMD EPYC).", "r²SCAN single point with density of states (7 atoms, 210 k-points, 1,680-point k-mesh for the density of states, spin-polarised): 24 s on 16 vCPUs (Intel Xeon).", "r²SCAN+SOC single point with density of states (7 atoms, 210 k-points, 1,680-point k-mesh for the density of states): 65 s on 16 vCPUs (AMD EPYC).", "Together these used 5.9 vCPU-hours."]}}